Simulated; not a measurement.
{"formula": "Th2Zn17", "space_group": "R-3m", "property": "Seebeck coefficient against doping and temperature", "of": {"carriers": "electrons"}, "method": {"name": "Boltzmann equation at a constant relaxation time, on HSE06's bands with spin–orbit coupling, as our own script fitted them to its levels and r²SCAN's", "program": "The DFT code and BoltzTraP2 26.3.1", "known_error": "In our tests on five undoped semimetals at 300 K, it had the wrong sign in two, and missed the measured coefficients by 8 to 79 μV/K, while it gave another, Fe₂VAl, a false gap of about 1 eV. In later tests with the DFT code on ScAs and WSi₂, whose bands overlap by over 1 eV, it had the right signs, and missed their small coefficients by up to 7 μV/K. Our only test on a doped crystal whose bands overlap by over 0.1 eV in r²SCAN was Cu₃SbSe₄, which is really a semiconductor, and there it missed measured coefficients by up to 370 μV/K."}, "notes": ["Each mass is that of one parabolic band with as many electrons and the same conductivity or Seebeck coefficient. Those are of the electrons alone, and count the undoped crystal's own among them.", "The values without an axis are for grains of all orientations side by side.", "While one sign of carrier conducts, the coefficient depends on how the relaxation time changes with energy, and not on its length. The second set of values has scattering in proportion to the density of states, which in doped crystals missed measurements by more, nearly always falling short, and sometimes had the wrong sign. Among undoped semimetals it had the measured sign in CoSi, NbP, NbAs, TaAs and ScAs, but on r²SCAN's bands not in Fe₂VAl.", "Doping only moves the Fermi level in the static crystal's bands, which is crude at 10²¹ per cm³. Phonon drag and polarons are left out, and whether the crystal can be so doped or so heated isn't calculated."], "caution": "Some of these results are doubtful; see the notes after them.", "values": {"seebeck_coefficient_microvolt_per_K": null}, "structure": {"cell": {"a": 8.959, "c": 13.078}, "sites": [["Th", "6c", 0, 0, 0.3377], ["Zn", "6c", 0, 0, 0.0983], ["Zn", "9d", 0.5, 0, 0.5], ["Zn", "18f", 0.2904, 0, 0], ["Zn", "18h", 0.1636, 0.8364, 0.487]], "relaxed_in": "r²SCAN", "starting_structure": "a calculated one from the Materials Project"}, "ground_state": {"method": "r²SCAN", "program": "dft", "energy_above_hull_meV_per_atom": 0, "magnetic_order": "none"}, "notes_on_the_results": {"notes": ["The interpolation misses further points by about 13 meV and puts a band edge 66 meV beyond every calculated level, which is more than our check allows. So the figures are only a guide, and aren't counted as this crystal's values.", "The bands are r²SCAN's, corrected by a fit to HSE06's own levels at 60 k-points. Near the edges the fit misses a point that is left out of it by about 24 meV, on average.", "The bands have an overlap of 1.18 eV, against an overlap of 0.94 eV in r²SCAN with spin–orbit coupling. A narrow gap or an overlap can change much with the method, and these results with it. HSE06 places f bands only roughly, so these results would be unreliable if the narrow f bands of Th lay near a band edge, which this calculation doesn't tell.", "Within 0.3 eV of their bottom, the conduction bands have minima at a point near k = (0.43, 0.13, 0.5) (6 valleys), at a point near k = (0.18, 0.18, 0) (6 valleys, 0.12 eV higher) and at a point near k = (0, 0.3, 0.2) (6 valleys, 0.15 eV higher). Here k is in the reciprocal axes of the conventional cell. Valleys with a barrier of under 15 meV between them count as one.", "BoltzTraP2 interpolated the bands from 695 k-points that symmetry leaves distinct, and misses further points in and around the overlap by about 13 meV.", "If the real crystal has a gap, even HSE06 may leave it too narrow or closed, since the structure was relaxed without one, which can move the bonds that set it.", "The undoped crystal's own electrons and holes change the coefficient by 10 μV/K or more up to 10²¹ per cm³ at 300 K, up to 10²¹ at 600 K and up to 10²¹ at 900 K, and the second set's often at heavier doping and lower temperature too. Those values, of which some even have their sign reversed, hang on the overlap, and on giving electrons and holes the same relaxation time.", "The undoped values hang on the overlap, and the coefficient above all on the assumption that electrons and holes have the same relaxation time. At 300 K the two sets disagree even in its sign, so the bands alone don't settle it.", "The highest power factor is sought among the dopings of 10¹⁷ to 10²¹ per cm³ that give the coefficient the carriers' own sign, and leave the Fermi level within 0.5 eV of the overlap. At 300, 600 and 900 K it is still rising at one of those limits. At 300, 600 and 900 K its coefficient is under 100 μV/K in size, so the carriers' own conduction of heat would leave a poor thermoelectric."]}, "run_times": {"this_property": ["r²SCAN+SOC single point with band energies, 18 runs (19 atoms, 175 k-points): from 36 s (bands at 52 k-points) to 1.9 min (bands at 57 k-points) on 16 vCPUs, summing to 20 min.", "Gaussian-process model of a hybrid's correction to the bands, 5 runs: 2 s each on 4 vCPUs (AMD EPYC), summing to 10 s.", "HSE06+SOC single point with band energies, 9 runs (19 atoms, 3×3×3 k-mesh, bands at 6 k-points, light settings): 2.8 to 5.7 min each on 32 vCPUs (Intel Xeon), summing to 37 min.", "BoltzTraP2, band interpolation and Boltzmann transport (19 atoms, 16 bands, 695 irreducible k-points): 19 s on 4 vCPUs (AMD EPYC).", "BoltzTraP2, band interpolation and search for valleys (19 atoms, 16 bands, 695 irreducible k-points): 14 s on 4 vCPUs (AMD EPYC).", "Together these used 25 vCPU-hours."]}}